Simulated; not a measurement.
{"formula": "AlPS4", "space_group": "P-42c", "property": "core-level binding energy in X-ray photoemission", "of": {"line": "S 2p3/2"}, "method": {"name": "HSE06 without the valence electrons' spin–orbit coupling, with a core electron taken out of one atom in a supercell of 48 atoms, and the valence electrons relaxed (ΔSCF)", "program": "dft", "known_error": "In our tests without moments, this calculation in HSE06 missed 25 measured lines of B to Ti by 0.45 eV on average, mostly on the low side."}, "notes": ["The hole leaves the supercell charged. The DFT code adds 0.48 eV for its periodic images, with the electrons' permittivity of 4.0 to 4.2 that it gives in r²SCAN.", "Counted from the valence band's top, an energy tells as much of that top as of the atom's charge, and a spectrum that is counted from the Fermi level would lie higher.", "The energies are the calculation's own, with no measured line to set their scale. In the supercell, the DFT code's search for a lower state of the electrons was off. Satellites, vibrations and surfaces are left out.", "The remaining notes are on the crystal's structure and ground state.", "The gap in r²SCAN+rVV10 is typically 20 to 30% too narrow, by our tests."], "values": {"binding_energy_from_the_valence_band_top_eV": 160.75, "counted_from": "the valence band's top"}, "structure": {"cell": {"a": 5.678, "c": 8.968}, "sites": [["Al", "2a", 0, 0, 0.25], ["P", "2b", 0.5, 0, 0.25], ["S", "8n", 0.2042, 0.2764, 0.6235]], "relaxed_in": "r²SCAN+rVV10", "starting_structure": "a calculated one from the Materials Project"}, "ground_state": {"method": "r²SCAN+rVV10", "program": "dft", "energy_above_hull_meV_per_atom": 0, "magnetic_order": "none"}, "notes_on_the_results": {"notes": ["The same calculation in plain r²SCAN gives 163.22 eV. Part of that difference is the core's own, and alike in all of the element's crystals."]}, "run_times": {"this_property": ["HSE06 single point (12 atoms, 16 k-points): 14 s on 16 vCPUs (AMD EPYC).", "r²SCAN DFPT permittivity and Born charges with their ground state (12 atoms, 64 k-points, 64-point k-mesh for the field's response in a reduced basis): 98 s on 16 vCPUs (Intel Xeon).", "pydefect, image-charge correction: 2 s on 4 vCPUs (AMD EPYC).", "HSE06 ΔSCF core-level binding energy from a ground state and a spin-polarised core-hole run (48 atoms, 4 k-points): 9.0 min on 16 vCPUs (Intel Xeon).", "r²SCAN+rVV10 single point (12 atoms, 16 k-points): 7 s on 4 vCPUs (Intel Xeon).", "r²SCAN single point (12 atoms, 16 k-points): 2 s on 4 vCPUs (AMD EPYC).", "r²SCAN ΔSCF core-level binding energy from a ground state and a spin-polarised core-hole run (48 atoms, 4 k-points): 54 s on 16 vCPUs (AMD EPYC).", "Together these used 3.1 vCPU-hours."]}}